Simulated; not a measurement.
{"formula": "Ra2GdOsO6", "space_group": "Fm-3m", "property": "electric field gradients and quadrupole couplings", "method": {"name": "r²SCAN", "program": "dft", "known_error": "In our tests on 74 crystals, none a known magnet or with a U, 83 quadrupole couplings lay typically 10% from the measured ones, but small ones can be far off, and in four salts with nearly degenerate d orbitals Fe's Mössbauer splittings were mostly 1.6 to 3 times too large."}, "notes": ["The gradients are for atoms at rest. Vzz is the tensor's principal value of largest size. A coupling is the size of eQVzz/h, for the isotope's tabulated quadrupole moment Q (Stone, IAEA, INDC(NDS)-0833, 2021).", "Spin–orbit coupling is left out, which can move the gradients at and beside Gd and Os. In our tests it moved some heavy elements' by next to nothing, and Bi's in Bi₂Se₃ by over half.", "The gradient at Gd is less sure than the known error says: in our tests on three metals, Gd's was 0.4 to 1.6 times the measured one.", "We haven't compared a gradient at Ra with measurement, so the known error doesn't cover it.", "The gradients are those of the magnetic state, whose order, uneven filling of the orbitals or slight distortion can give a site a gradient or an asymmetry that the structure's symmetry forbids. Where it makes a site's atoms differ, the largest is given. An NQR line leaves out the hyperfine field of that order, which would split it.", "The remaining notes are on the crystal's structure and ground state.", "Nearly all the compounds of Ra from which the hull is built are copies of like elements' compounds, so a missing competing phase is likelier than usual.", "The magnetic orders were compared without spin–orbit coupling, which is strong on Os, and can change which is lowest.", "r²SCAN can choose the wrong magnetic order, or give one to a crystal that really has none."], "caution": "The crystal's structure or ground state is in some doubt; see the notes after the results.", "values": {"sites": {"Ra": {"Vzz_1e21_V_per_m2": 0.47, "asymmetry": 0.0}, "Gd": {"Vzz_1e21_V_per_m2": -0.153, "asymmetry": 0.0, "isotope": "155Gd", "quadrupole_coupling_size_MHz": 4.71, "highest_NQR_line_MHz": 2.36}, "Os": {"Vzz_1e21_V_per_m2": null}, "O": {"Vzz_1e21_V_per_m2": 5.41, "asymmetry": 0.0, "Vzz_axis": "along ⟨100⟩ (towards a neighbouring Os)", "isotope": "17O", "quadrupole_coupling_size_MHz": 3.35, "highest_NQR_line_MHz": 1.01}}}, "structure": {"cell": {"a": 8.517}, "sites": [["Ra", "8c", 0.25, 0.25, 0.25], ["Gd", "4a", 0, 0, 0], ["Os", "4b", 0.5, 0.5, 0.5], ["O", "24e", 0.2678, 0, 0]], "relaxed_in": "r²SCAN", "starting_structure": "a guess, made by putting other elements into another crystal's structure, with its cell estimated from like compounds, by learned potentials and a fit to DFT's volumes"}, "ground_state": {"method": "r²SCAN", "program": "dft", "energy_above_hull_meV_per_atom": 0, "magnetic_order": "antiferromagnetic"}, "notes_on_the_results": {"notes": ["In 10²¹ V/m², Vzz comes out as +0.28 (asymmetry 0.00) at Os. That isn't given as a value, since this run lacks the harder PAW data that we use for that element.", "Among the atoms of O, Vzz lies along 3 different directions.", "By Löwdin's projections, O's p orbital along the axis of Vzz holds 1.56 electrons, and the two across it 1.70 each on average. These counts move charge from anions to cations, so they compare only between sites with like neighbours, and to about 0.03 electron. In our tests an imbalance of under 0.2 electron followed the gradient poorly.", "The remaining notes are on the crystal's structure and ground state.", "Without a U, the gap in r²SCAN of a compound with moments on an open d shell can be several times too narrow."]}, "run_times": {"this_property": ["r²SCAN single point with electric field gradients (20 atoms, 108 k-points, spin-polarised): 47 s on 4 vCPUs (Intel Xeon).", "r²SCAN single point (20 atoms, 108 k-points, spin-polarised): 66 s on 4 vCPUs (Intel Xeon).", "Together these used 7.5 vCPU-minutes."]}}